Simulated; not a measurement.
{"formula": "Hg4AsI5", "space_group": "Cmce", "property": "relaxed structure and formation energy", "method": {"name": "r²SCAN+rVV10", "program": "dft", "known_error": "On layered crystals in our tests, it missed measured formation enthalpies by 0.08 eV per atom and volumes by 1.9% on average. Its competing phases and elements may have used any of our builds. Put on one zero, their energies agreed within 0.13 meV per atom in nine of ten, but about one magnetic run in fifty ended in another state."}, "notes": ["A learned potential took the relaxation's first steps, and DFT finished it. No distortion of lower symmetry was looked for, except any that an order of spins or orbitals brings, so the crystal may be unstable against one.", "The values with spin–orbit coupling rest on a further run, with no atom moved. All the others leave it out.", "The hull is built from a list of measured and predicted phases of these elements, in the same method. Most of those were relaxed by a learned potential and then loosely by DFT, which in a few left the potential's cell as it was.", "A label such as Hg1 counts that element's sites, in the structure's order.", "Our list of phases has no other structure of this formula, so none was compared.", "The gap of a halide in r²SCAN+rVV10 is typically 25 to 35% too narrow, by our tests.", "With spin–orbit coupling a gap in r²SCAN+rVV10 is usually too narrow, so it needn't be nearer the real one than the gap without."], "caution": "Some of these results are doubtful; see the notes after them.", "structure": {"cell": {"a": 11.957, "b": 12.147, "c": 19.919}, "sites": [["Hg", "8f", 0, 0.0565, 0.1704], ["Hg", "8f", 0, 0.2324, 0.3285], ["Hg", "16g", 0.1647, 0.1045, 0.6724], ["As", "8f", 0, 0.105, 0.7507], ["I", "8e", 0.25, 0.1427, 0.25], ["I", "8f", 0, 0.0715, 0.4192], ["I", "8f", 0, 0.2168, 0.0795], ["I", "16g", 0.178, 0.111, 0.9217]], "relaxed_in": "r²SCAN+rVV10", "before_relaxation": {"source": "a calculated one from the Materials Project", "space_group": "Cmce", "cell": {"a": 12.389, "b": 12.51, "c": 20.551}, "sites": [["Hg", "8f", 0, 0.0531, 0.1707], ["Hg", "8f", 0, 0.2345, 0.3291], ["Hg", "16g", 0.1614, 0.1043, 0.6722], ["As", "8f", 0, 0.106, 0.7505], ["I", "8e", 0.25, 0.1402, 0.25], ["I", "8f", 0, 0.0727, 0.4163], ["I", "8f", 0, 0.2127, 0.0825], ["I", "16g", 0.1798, 0.111, 0.9174]]}}, "values": {"formation_energy_eV_per_atom": -0.291, "energy_above_hull_meV_per_atom": 0, "cohesive_energy_eV_per_atom": 1.62, "band_gap_eV": 1.35, "gap_is_direct": true, "least_direct_gap_eV": 1.35, "density_g_per_cm3": 6.94, "volume_Å3_per_atom": 36.16, "magnetic_order": "none", "formation_energy_with_spin_orbit_eV_per_atom": -0.289, "band_gap_with_spin_orbit_eV": 1.19, "least_direct_gap_with_spin_orbit_eV": 1.19, "dimensions_of_bonding": 2, "is_polar": false, "nearest_neighbours_Å": {"Hg–As": 2.51, "Hg–I": 2.66}, "neighbours": {"Hg1, Hg2 and Hg3": "1 As at 2.51 Å and 5 I (1 at 2.66 and 4 at 3.41 to 3.59 Å)", "As": "4 Hg at 2.51 Å", "I1": "8 Hg (2 at 3.53, 4 at 3.54 and 2 at 3.59 Å)", "I2, I3 and I4": "3 Hg (1 at 2.66 and 2 at 3.41 to 3.47 Å)"}, "shortest_distances_of_other_pairs_Å": {"Hg–Hg": 3.7}, "lowest_mixture_of_other_formulas": [{"formula": "HgI2", "space_group": "Cmc2_1", "share_of_atoms": 0.45, "formation_energy_eV_per_atom": -0.332, "structure_is_from": "the Materials Project"}, {"formula": "Hg4As2I3", "space_group": "Pa-3", "share_of_atoms": 0.45, "formation_energy_eV_per_atom": -0.224, "structure_is_from": "the Materials Project"}, {"formula": "HgI", "space_group": "I4/mmm", "share_of_atoms": 0.1, "formation_energy_eV_per_atom": -0.295, "structure_is_from": "the Materials Project"}], "energy_above_that_mixture_meV_per_atom": -11}, "notes_on_the_results": {"notes": ["Through its 1 As and 5 I, each Hg shares a face with 1 Hg, edges with 7 Hg, and corners with 6 Hg (Hg–I–Hg 127 to 147°).", "The strongest bonds, judged by their lengths, form layers, and the shortest contact between those is I–I at 3.66 Å.", "The formation energy is relative to solid Hg, grey As and solid I₂.", "The relaxed crystal is itself among the listed phases, one from the Materials Project, and the Materials Project or the COD lists a sample in its space group.", "No moments survive from a start with parallel spins.", "The band gap is direct, at Γ.", "Its band edges weren't searched for again with spin–orbit coupling, so its gap with that may be too wide."]}, "run_times": {"relaxation_and_ground_state": ["The learned potential PET-MAD, first guess at the structure, which DFT may not use (40 atoms): 16 s on 4 vCPUs (AMD EPYC).", "r²SCAN+rVV10 single point (40 atoms, 8 k-points, spin-polarised): 25 s on 16 vCPUs (Intel Xeon).", "r²SCAN+rVV10 single point (40 atoms, 9 k-points): 24 s on 4 vCPUs (AMD EPYC 9R45).", "r²SCAN+rVV10 relaxation, 2 runs (40 atoms): 27 s (30 k-points, 2 steps) and 30 s (8 k-points, 6 steps) on 16 vCPUs (AMD EPYC).", "r²SCAN+rVV10 single point with band energies (40 atoms, 8 k-points, bands at 21 k-points): 43 s on 16 vCPUs (Intel Xeon).", "r²SCAN+rVV10 single point with band energies (40 atoms, 8 k-points, bands at 4 k-points): 59 s on 4 vCPUs (Intel Xeon 6975P-C).", "r²SCAN+rVV10+SOC single point with band energies (40 atoms, 9 k-points, bands at 8 k-points): 6 s on one H100 GPU.", "Together these used 40 vCPU-minutes and 6 s of an H100."]}}